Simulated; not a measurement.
{"material": "amorphous SiO₂/largely crystalline HfO₂ with an oxide layer of 75% Sr and 25% V", "family": "dipole layers between amorphous silica and largely crystalline hafnia", "design": {"dopant": "V", "codopant": "Sr", "share": 75}, "added_cations_1e14_per_cm2": {"Sr": 5.44, "V": 1.81}, "method": "Learned potentials made this structure. NEP89 quenched the two films, and PET-MAD relaxed them, and then, with every mass set to 25 u, melted the middle of the stack at 5000 K, held it at 3200 K for 4.5 ps, cooled it to 1400 K in 9 ps and then to 100 K, and relaxed it. r²SCAN at 500 eV (PAW, Γ point, dipole correction) then relaxed it for up to 12 steps, towards 0.12 eV/Å. Atoms tagged 0 stayed where the potentials put them, and those tagged 2 moved as one body. The undoped stacks' and crystalline oxides' values were calculated beforehand in the DFT code, with the same PAW files. A threshold shift is the vacuum step of a blank, which is the same stack with a layer of HfO₂, less this stack's.", "check_against_measurements": "This method missed its check: for six elements, differences between mean shifts were 0.32 V off, where 0.25 was allowed and predicting no change gives 0.44. That supports a large change's direction, and not its size. The other quantities are unchecked. Measured with Sr alone, in other stacks: the most negative of five caps of unknown dose (Kirsch et al., Applied Physics Letters, 2008), whose shifts were 0.25 to 0.6 V in size (Sivasubramani et al., VLSI Symposium 2007). No measured shift was compared for V.", "limits": "There is no silicon channel, gate metal or fixed charge, and the layer was put at the interface by hand. The potentials have no explicit long-range electrostatics. PET-MAD's energies favour large dipoles more than r²SCAN's do, so it probably exaggerates differences between layers. The slab's free faces can set its gap. The melt's height is fixed by an assumed volume for each oxide, which the added thickness mostly repeats.", "note": "This is one small glass. Its step scatters from glass to glass by 0.6 to 1.2 V, depending on the layer, so only the mean of many is a prediction. A state's shares are as the DFT code divides it among the atoms, and another division would give other shares.", "zero_of_the_shifts": "The blank only adds HfO₂ to HfO₂, which should shift nothing, yet its vacuum step lies 0.26 ± 0.05 V from that of the stack with no layer, for an unknown cause. So the zero of these shifts is unsure by about that much, and those from the blank were mostly more negative than the measured ones.", "threshold_shift_of_all_cells_V": {"mean": -0.966, "standard_error": 0.083, "cells": 128, "mean_from_the_stack_with_no_layer": -0.702}, "r2SCAN": {"vacuum_step_hafnia_less_silica_eV": -0.599, "slab_gap_eV": 2.163, "highest_filled_state_shares": {"O": 0.93, "Si": 0.04, "Hf": 0.0, "Sr": 0.03, "V": 0.0}, "lowest_empty_state_shares": {"O": 0.28, "Si": 0.01, "Hf": 0.02, "Sr": 0.0, "V": 0.69}, "threshold_shift_V": -0.571, "largest_force_left_eV_per_angstrom": 0.087, "dopants": {"Sr": {"effective_coordination_number": 4.17, "oxygen_bond_angstrom": 2.451, "share_of_its_oxygens_on_Si": 0.45, "share_of_its_oxygens_on_Hf": 0.45}, "V": {"effective_coordination_number": 3.76, "oxygen_bond_angstrom": 1.695, "share_of_its_oxygens_on_Si": 0.12, "share_of_its_oxygens_on_Hf": 0.5}}, "Si_O_Si_bridges": 43, "oxygens_on_one_Si": 10, "O_O_bonds": 0}, "structure_from_the_learned_potentials": {"cell_angstrom": [10.5, 10.5, 29.0], "elements": "O O O O O Si Si O O O O O O O Si O O Si O O O Si Si Si Si O O Si O O O Si O Si O O O O O O O Si O O O Si O Si O O Si Si O O Si O Si O O Si Si O O O Si O Si O O Si O Si Hf Hf Hf Hf Hf O O O O Hf O O Hf O Hf Hf Hf O O O O Hf O Hf O O O O O O O O O O O O O O O Hf Hf O Hf O Hf O O O Hf O Hf O O O O Hf O Hf O Hf Hf Hf O O O O O O O O O Hf O Sr O O Sr O O Sr Sr O O V Sr O V Sr O O O", "tags": "1110111100111110000111101000101100000110110110000100000100101100011000012121212121222121221112221112222122112112122122121111221111112122122122111111111111111111111", "positions_angstrom": [[4.59, 8.938, 11.864], [2.612, 7.762, 10.377], [2.326, 4.618, 9.869], [6.349, 4.383, 5.613], [7.0, 8.901, 9.218], [3.82, 7.584, 11.625], [2.771, 3.192, 10.582], [4.954, 6.417, 11.208], [3.03, 7.819, 5.965], [0.044, 4.913, 8.343], [10.355, 0.341, 9.723], [8.172, 2.57, 12.041], [7.945, 9.781, 11.586], [7.063, 4.748, 11.012], [1.12, 0.784, 10.609], [4.617, 9.996, 6.134], [5.6, 1.878, 5.619], [1.66, 4.864, 8.4], [2.139, 3.711, 7.367], [2.826, 6.929, 12.704], [7.594, 7.237, 11.241], [7.723, 3.288, 10.728], [2.493, 8.965, 9.297], [7.954, 4.515, 5.877], [6.444, 6.178, 10.656], [3.749, 8.804, 8.314], [10.024, 2.492, 7.299], [2.183, 3.877, 5.746], [6.585, 2.485, 9.853], [4.959, 3.397, 7.692], [0.789, 0.753, 12.188], [2.7, 0.385, 15.115], [3.728, 3.622, 5.316], [8.817, 10.15, 6.013], [9.662, 0.844, 5.282], [1.021, 2.878, 5.151], [1.15, 9.013, 8.312], [4.205, 4.095, 14.407], [6.416, 6.375, 9.043], [2.187, 6.271, 7.804], [1.459, 2.309, 10.253], [3.995, 2.867, 13.408], [5.723, 0.973, 8.092], [9.498, 8.41, 9.775], [2.391, 10.352, 10.158], [6.803, 7.678, 8.164], [1.872, 5.429, 5.338], [10.202, 9.527, 8.796], [5.679, 7.827, 6.995], [5.284, 2.277, 12.782], [5.149, 3.364, 6.065], [10.038, 2.383, 5.671], [9.385, 9.998, 7.514], [8.171, 4.303, 7.493], [5.798, 0.552, 6.51], [4.037, 2.428, 9.875], [9.48, 3.697, 8.241], [8.848, 3.365, 5.131], [1.918, 9.882, 14.12], [4.233, 8.568, 6.8], [8.021, 8.659, 10.502], [9.032, 3.363, 9.733], [7.244, 10.468, 6.13], [8.555, 5.945, 5.361], [9.135, 7.288, 6.08], [2.926, 3.347, 12.18], [5.32, 2.36, 8.872], [8.223, 7.359, 7.439], [0.26, 7.228, 6.258], [1.817, 6.752, 6.293], [8.934, 8.699, 5.278], [0.492, 10.15, 13.37], [0.94, 1.315, 23.433], [10.314, 4.862, 19.828], [3.534, 3.065, 22.348], [10.133, 8.312, 19.633], [8.783, 6.565, 22.325], [4.736, 7.34, 15.68], [2.418, 4.814, 22.052], [3.721, 6.497, 20.221], [7.663, 4.816, 22.04], [4.853, 1.194, 19.703], [4.905, 3.069, 23.821], [7.347, 10.06, 23.858], [6.199, 1.314, 23.444], [8.936, 9.951, 20.17], [3.535, 6.567, 22.345], [10.316, 10.321, 16.583], [8.781, 10.065, 22.324], [2.092, 3.063, 23.869], [6.812, 4.361, 18.552], [4.222, 5.122, 18.061], [10.377, 8.798, 12.803], [6.2, 4.815, 23.441], [10.15, 3.065, 23.8], [0.944, 4.813, 23.435], [5.738, 8.978, 17.765], [3.74, 9.895, 15.881], [1.519, 4.032, 19.167], [4.944, 1.321, 21.863], [4.945, 8.315, 21.861], [7.348, 6.565, 23.856], [2.09, 6.566, 23.862], [2.296, 3.908, 16.707], [7.664, 8.314, 22.037], [10.192, 1.318, 21.843], [4.413, 3.108, 20.216], [7.846, 2.694, 16.066], [10.192, 8.319, 21.845], [9.038, 3.245, 20.11], [3.643, 10.06, 20.181], [6.201, 8.313, 23.44], [7.796, 6.231, 18.267], [7.348, 3.066, 23.858], [0.944, 8.316, 23.432], [0.92, 6.643, 19.461], [3.533, 10.068, 22.344], [4.904, 10.068, 23.816], [7.24, 0.534, 14.207], [2.089, 10.066, 23.865], [2.356, 5.779, 18.232], [8.953, 6.45, 20.143], [5.196, 4.966, 19.758], [3.414, 7.865, 18.017], [10.151, 6.566, 23.799], [4.904, 6.567, 23.821], [0.447, 9.444, 18.235], [4.726, 8.323, 19.717], [9.373, 4.813, 17.995], [10.019, 6.585, 15.848], [10.151, 1.88, 17.685], [8.383, 2.873, 18.247], [8.781, 3.066, 22.325], [7.53, 9.962, 18.765], [2.416, 1.318, 22.05], [10.192, 4.814, 21.847], [8.065, 6.395, 16.316], [2.419, 8.319, 22.051], [4.942, 4.82, 21.862], [8.542, 8.174, 18.35], [10.148, 10.071, 23.798], [7.663, 1.315, 22.046], [6.19, 6.816, 19.427], [1.756, 2.441, 17.78], [6.9, 1.512, 18.787], [0.613, 6.793, 11.849], [3.539, 1.672, 18.231], [8.23, 0.022, 16.82], [9.371, 2.799, 13.901], [5.635, 1.109, 16.272], [10.404, 5.765, 14.142], [2.771, 5.858, 14.734], [4.873, 3.39, 16.553], [1.329, 6.433, 16.687], [1.626, 0.867, 16.277], [4.402, 8.527, 16.734], [8.159, 8.823, 13.805], [9.977, 8.538, 15.657], [7.172, 1.084, 15.77], [5.862, 0.442, 11.641], [10.058, 0.445, 14.471], [6.086, 9.897, 20.062], [3.24, 1.689, 14.367]]}, "structure_after_r2SCAN": {"cell_angstrom": [10.5, 10.5, 29.0], "elements": "O O O O O Si Si O O O O O O O Si O O Si O O O Si Si Si Si O O Si O O O Si O Si O O O O O O O Si O O O Si O Si O O Si Si O O Si O Si O O Si Si O O O Si O Si O O Si O Si Hf Hf Hf Hf Hf O O O O Hf O O Hf O Hf Hf Hf O O O O Hf O Hf O O O O O O O O O O O O O O O Hf Hf O Hf O Hf O O O Hf O Hf O O O O Hf O Hf O Hf Hf Hf O O O O O O O O O Hf O Sr O O Sr O O Sr Sr O O V Sr O V Sr O O O", "tags": "1110111100111110000111101000101100000110110110000100000100101100011000012121212121222121221112221112222122112112122122121111221111112122122122111111111111111111111", "positions_angstrom": [[4.492, 8.722, 11.884], [2.556, 7.661, 10.34], [2.338, 4.588, 9.859], [6.349, 4.383, 5.613], [6.961, 8.905, 9.214], [3.74, 7.373, 11.596], [2.803, 3.163, 10.565], [4.906, 6.264, 11.138], [3.03, 7.819, 5.965], [0.044, 4.913, 8.343], [10.388, 0.329, 9.724], [8.278, 2.655, 12.07], [7.799, 9.78, 11.564], [7.079, 4.724, 10.965], [1.165, 0.748, 10.6], [4.617, 9.996, 6.134], [5.6, 1.878, 5.619], [1.66, 4.864, 8.4], [2.139, 3.711, 7.367], [2.757, 6.661, 12.64], [7.547, 7.218, 11.199], [7.76, 3.265, 10.739], [2.478, 8.9, 9.3], [7.954, 4.515, 5.877], [6.423, 6.131, 10.621], [3.749, 8.804, 8.314], [10.024, 2.492, 7.299], [2.183, 3.877, 5.746], [6.634, 2.475, 9.826], [4.959, 3.397, 7.692], [0.849, 0.694, 12.172], [2.806, 0.16, 14.99], [3.728, 3.622, 5.316], [8.817, 10.15, 6.013], [9.662, 0.844, 5.282], [1.021, 2.878, 5.151], [1.15, 9.013, 8.312], [4.503, 3.809, 14.237], [6.402, 6.369, 9.014], [2.187, 6.271, 7.804], [1.504, 2.266, 10.227], [4.127, 2.596, 13.269], [5.723, 0.973, 8.092], [9.462, 8.428, 9.77], [2.434, 10.292, 10.167], [6.803, 7.678, 8.164], [1.872, 5.429, 5.338], [10.202, 9.527, 8.796], [5.679, 7.827, 6.995], [5.232, 1.864, 12.461], [5.149, 3.364, 6.065], [10.038, 2.383, 5.671], [9.385, 9.998, 7.514], [8.171, 4.303, 7.493], [5.798, 0.552, 6.51], [4.055, 2.406, 9.828], [9.48, 3.697, 8.241], [8.848, 3.365, 5.131], [1.984, 9.688, 13.99], [4.233, 8.568, 6.8], [7.992, 8.649, 10.504], [9.06, 3.34, 9.727], [7.244, 10.468, 6.13], [8.555, 5.945, 5.361], [9.135, 7.288, 6.08], [2.992, 3.263, 12.162], [5.36, 2.383, 8.867], [8.223, 7.359, 7.439], [0.26, 7.228, 6.258], [1.817, 6.752, 6.293], [8.934, 8.699, 5.278], [0.555, 10.042, 13.306], [0.999, 1.192, 23.352], [10.395, 4.739, 19.736], [3.594, 2.943, 22.268], [10.145, 8.204, 19.584], [8.842, 6.442, 22.244], [4.694, 7.003, 15.703], [2.477, 4.691, 21.972], [3.745, 6.393, 20.131], [7.722, 4.693, 21.96], [4.897, 1.082, 19.606], [4.965, 2.947, 23.741], [7.407, 9.937, 23.778], [6.259, 1.191, 23.364], [8.962, 9.842, 20.081], [3.595, 6.444, 22.265], [10.419, 10.166, 16.535], [8.84, 9.942, 22.243], [2.151, 2.94, 23.789], [6.837, 4.222, 18.528], [4.138, 4.907, 18.002], [10.343, 8.752, 12.695], [6.259, 4.692, 23.361], [10.209, 2.942, 23.719], [1.003, 4.69, 23.354], [5.834, 8.773, 17.602], [3.901, 9.637, 15.647], [1.56, 4.014, 18.869], [5.004, 1.199, 21.782], [5.004, 8.193, 21.781], [7.408, 6.443, 23.775], [2.15, 6.443, 23.781], [2.33, 3.424, 16.218], [7.723, 8.192, 21.957], [10.251, 1.196, 21.763], [4.421, 2.977, 20.16], [7.831, 2.672, 16.131], [10.252, 8.196, 21.764], [9.144, 3.108, 20.048], [3.7, 9.95, 20.099], [6.261, 8.19, 23.359], [7.82, 6.105, 18.216], [7.407, 2.944, 23.777], [1.003, 8.194, 23.352], [0.965, 6.565, 19.524], [3.592, 9.946, 22.264], [4.963, 9.946, 23.736], [7.462, 0.715, 14.198], [2.148, 9.943, 23.785], [2.442, 5.916, 18.301], [8.993, 6.312, 20.056], [5.199, 4.813, 19.658], [3.442, 7.833, 17.974], [10.21, 6.444, 23.719], [4.963, 6.444, 23.741], [0.518, 9.27, 18.188], [4.783, 8.223, 19.643], [9.397, 4.687, 17.941], [10.084, 6.437, 15.813], [10.215, 1.732, 17.535], [8.45, 2.759, 18.207], [8.84, 2.943, 22.244], [7.581, 9.822, 18.654], [2.476, 1.195, 21.969], [10.252, 4.691, 21.766], [8.125, 6.272, 16.273], [2.478, 8.196, 21.971], [5.002, 4.697, 21.781], [8.584, 8.044, 18.277], [10.207, 9.948, 23.718], [7.723, 1.192, 21.966], [6.188, 6.677, 19.334], [1.828, 2.304, 17.591], [6.958, 1.381, 18.686], [0.534, 6.664, 11.873], [3.637, 1.581, 18.132], [8.304, -0.132, 16.719], [9.396, 2.678, 13.981], [5.674, 0.936, 16.164], [10.456, 5.597, 14.117], [2.768, 5.388, 14.619], [4.942, 3.228, 16.46], [1.406, 6.203, 16.656], [1.781, 0.563, 16.221], [4.468, 8.316, 16.624], [8.186, 8.941, 13.807], [10.077, 8.382, 15.601], [7.25, 1.042, 15.79], [5.547, 0.121, 11.094], [10.157, 0.3, 14.448], [6.134, 9.758, 19.934], [3.328, 1.471, 14.246]]}, "run_times": ["melt and quench of 2 cells with the learned potential PET-MAD, 64 runs (163 atoms): 2,560 to 5,248 s each on 4 vCPUs (AMD EPYC, Intel Xeon).", "r²SCAN relaxation, 128 runs (163 atoms): 107 to 1,574 s each on 16 vCPUs (AMD EPYC, Intel Xeon).", "HSE06 single point, 4 runs (163 atoms): 439 to 1,027 s each on 16 vCPUs (AMD EPYC, Intel Xeon)."]}